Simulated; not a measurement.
{"material": "amorphous Si₅₃B₃₈Zn₉ oxide", "family": "silicate glasses and oxynitrides", "design": {"base": "Si", "second": "B", "second_percent": 38, "third": "Zn", "third_percent": 9, "fourth": null, "fourth_percent": 0, "nitrogen": 0}, "nominal_atomic_percent": {"B": 13.97, "O": 63.24, "Si": 19.49, "Zn": 3.31}, "method": "One cell of this glass, which learned potentials quenched from the melt and DFT then relaxed. One cell's values scatter about the glass's. Springs kept the hot anions from pairing. So fast a quench leaves more disorder than a real glass has, and the composition may really crystallise or unmix. VASP then calculated the cells in r²SCAN+rVV10 at one k-point, without spin. A cell counts as relaxed if no force is over 0.15 eV/Å. A learned potential proposes how the ions follow a strain or a field, and directions in which it slides are pinned. That can leave one cell's modulus a fifth too high. The moduli are Voigt's averages, an upper bound. Neighbours are counted within 1.32 times the cation's usual distance to its three nearest anions, and their means are over the cations. The mean bond length averages each kind of bond's median. The formation energy is from the elements' crystals and molecules, whose runs had their own cutoff and k-meshes, with no correction. The electrons' responses are plain r²SCAN's. The spectrum is of independent electrons on a finer mesh, with the empty bands raised by HSE06's shift. Tauc's line is fitted where α is 30,000 to 200,000 per cm, and no gap is given where it ends well below the cells' lowest transitions. The index is at 633 nm, from ε∞ in a finite field, with that spectrum's dispersion.", "check_against_measurements": {"summary": "Against measurements on dense films and bulk glasses of oxides and oxynitrides, this method's mean error, and its root-mean-square error in a change, were: density 1% low and 5% (45 cases); Young's modulus 18% low and 21% (29 cases); index 1% high and 3% (34 cases); dielectric constant κ 3% low and 37% (76 cases); Tauc gap 13% low and 23% (31 cases, and 1 with no value). Over amorphous materials of all sorts, they were 1% high and 2% for 50 bond lengths, and 1% high and 13% for 53 coordination numbers. No formation energy or thermal conductivity was compared.", "properties": {"density": {"bar": "met", "least_change_taken_as_resolved": "12%"}, "Young's modulus": {"bar": "missed, with an error in a change of 21% (23% among films), against a bar of 11% and 64% for predicting no change", "least_change_taken_as_resolved": "26%"}, "refractive index": {"bar": "missed, with an error in a change of 4.1% among films, against a bar of 3.5% and 19% for predicting no change", "least_change_taken_as_resolved": "7%"}, "dielectric constant κ": {"bar": "missed, with an error in a change of 37% (45% among films), against a bar of 15% and 90% for predicting no change", "least_change_taken_as_resolved": "57%"}, "Tauc gap": {"bar": "missed, with an error in a change of 23%, against a bar of 9% and 39% for predicting no change", "least_change_taken_as_resolved": "26%"}, "mean bond length": {"bar": "missed, with an error in a change of 2.7% among films, against a bar of 2% and 22% for predicting no change", "least_change_taken_as_resolved": "4%"}, "mean coordination number": {"bar": "missed, with an error in a change of 13% (15% among films), against a bar of 10% and 69% for predicting no change", "least_change_taken_as_resolved": "17%"}}}, "atoms_in_the_cell": {"B": 14, "O": 65, "Si": 20, "Zn": 4}, "density_g_per_cm3": 2.359, "youngs_modulus_gpa": 45.253, "mean_coordination": 3.632, "mean_bond_length_angstrom": 1.584, "formation_energy_ev_per_atom": -2.703, "bulk_modulus_gpa": 31.171, "shear_modulus_gpa": 17.985, "failures": [], "structure_from_the_learned_potential": {"cubic_cell_side_angstrom": 11.215, "positions_angstrom": {"B": [[3.688, 0.629, 7.19], [3.852, 10.406, 9.228], [0.135, 8.787, 7.376], [7.44, 6.796, 10.251], [7.821, 8.601, 6.091], [7.362, 0.316, 0.412], [7.174, 4.716, 6.199], [4.328, 4.246, 4.511], [10.67, 10.789, 6.096], [1.453, 7.827, 9.118], [9.992, 4.567, 7.816], [2.402, 5.648, 5.288], [10.428, 2.25, 8.226], [8.942, 0.581, 7.474]], "O": [[2.65, 6.251, 6.465], [11.02, 10.41, 4.853], [7.949, 10.954, 7.459], [3.103, 10.215, 10.383], [6.678, 1.505, 0.395], [2.727, 1.19, 6.361], [9.278, 1.491, 8.454], [7.222, 6.7, 8.904], [2.574, 8.03, 8.354], [6.755, 7.712, 10.996], [6.529, 3.775, 6.872], [6.361, 4.096, 1.3], [1.497, 7.148, 10.288], [6.686, 10.354, 0.281], [11.044, 10.493, 10.992], [9.606, 5.223, 2.415], [6.929, 6.067, 6.369], [11.09, 10.119, 7.218], [7.3, 11.127, 3.17], [10.26, 3.901, 4.361], [8.35, 5.982, 10.867], [5.394, 4.181, 3.709], [9.857, 0.663, 6.352], [10.7, 4.687, 0.143], [5.028, 0.693, 6.882], [5.028, 9.838, 9.045], [0.172, 7.895, 6.332], [10.234, 10.123, 2.29], [6.665, 8.535, 6.879], [0.372, 1.999, 8.808], [8.908, 8.956, 0.424], [8.915, 8.018, 6.641], [4.385, 8.675, 1.098], [7.834, 9.142, 4.844], [2.749, 10.09, 4.107], [3.743, 8.595, 6.017], [9.692, 6.519, 4.639], [5.356, 9.662, 4.194], [3.425, 5.247, 4.452], [9.706, 1.087, 3.619], [8.223, 4.416, 5.326], [0.283, 8.358, 8.669], [0.326, 6.744, 1.458], [2.9, 6.52, 1.234], [10.142, 5.702, 7.126], [3.201, 0.022, 8.308], [1.119, 5.4, 4.928], [1.454, 2.85, 4.744], [4.829, 6.908, 7.784], [3.23, 11.017, 1.638], [10.312, 3.311, 7.262], [4.094, 3.172, 5.375], [1.007, 0.484, 2.932], [7.028, 8.703, 2.316], [5.358, 6.334, 2.051], [3.335, 1.371, 3.722], [9.535, 4.493, 9.074], [7.488, 5.61, 3.337], [0.845, 4.31, 2.492], [8.737, 0.339, 0.587], [3.692, 7.753, 3.479], [8.475, 3.353, 11.194], [7.88, 2.452, 2.503], [1.817, 8.889, 1.029], [7.641, 1.73, 5.052]], "Si": [[3.186, 9.712, 0.684], [6.868, 9.63, 3.629], [9.79, 10.281, 0.725], [4.108, 7.307, 1.969], [8.078, 1.267, 3.575], [3.464, 7.462, 7.146], [8.98, 5.196, 3.962], [6.408, 7.027, 7.556], [1.597, 7.321, 0.675], [10.794, 11.122, 3.406], [2.574, 0.105, 3.069], [6.191, 5.077, 2.587], [3.897, 9.013, 4.461], [9.247, 4.654, 10.643], [7.352, 2.851, 1.019], [0.633, 4.086, 4.088], [2.866, 2.13, 5.066], [7.305, 8.9, 0.716], [10.993, 5.232, 1.641], [10.056, 6.973, 6.124]], "Zn": [[9.293, 2.699, 5.602], [0.241, 0.514, 9.809], [6.035, 2.143, 6.123], [6.193, 10.506, 7.801]]}}, "structure_relaxed_by_dft": {"cubic_cell_side_angstrom": 11.235, "positions_angstrom": {"B": [[3.69, 0.618, 7.193], [3.859, 10.406, 9.236], [0.136, 8.797, 7.399], [7.444, 6.812, 10.268], [7.839, 8.628, 6.104], [7.388, 0.313, 0.42], [7.181, 4.726, 6.204], [4.345, 4.251, 4.518], [10.692, 10.797, 6.102], [1.462, 7.852, 9.151], [10.008, 4.577, 7.833], [2.41, 5.666, 5.304], [10.411, 2.24, 8.226], [8.938, 0.563, 7.464]], "O": [[2.651, 6.28, 6.477], [11.04, 10.416, 4.856], [7.96, 10.936, 7.438], [3.118, 10.225, 10.401], [6.711, 1.51, 0.408], [2.731, 1.194, 6.366], [9.24, 1.501, 8.431], [7.223, 6.728, 8.919], [2.578, 8.048, 8.376], [6.762, 7.727, 11.023], [6.538, 3.781, 6.878], [6.391, 4.102, 1.31], [1.512, 7.19, 10.332], [6.702, 10.372, 0.297], [11.062, 10.473, 10.986], [9.617, 5.245, 2.425], [6.93, 6.079, 6.382], [11.122, 10.134, 7.231], [7.32, 11.15, 3.181], [10.28, 3.92, 4.373], [8.344, 5.983, 10.878], [5.41, 4.195, 3.712], [9.875, 0.649, 6.356], [10.715, 4.742, 0.146], [5.032, 0.686, 6.885], [5.035, 9.832, 9.044], [0.171, 7.901, 6.356], [10.264, 10.137, 2.283], [6.679, 8.551, 6.89], [0.335, 1.956, 8.799], [8.916, 8.962, 0.43], [8.935, 8.042, 6.653], [4.394, 8.694, 1.114], [7.85, 9.167, 4.855], [2.762, 10.103, 4.105], [3.747, 8.625, 6.034], [9.705, 6.538, 4.655], [5.37, 9.69, 4.209], [3.443, 5.253, 4.487], [9.731, 1.077, 3.627], [8.231, 4.432, 5.327], [0.286, 8.37, 8.694], [0.318, 6.785, 1.479], [2.892, 6.551, 1.265], [10.146, 5.716, 7.143], [3.199, 11.23, 8.308], [1.126, 5.419, 4.93], [1.468, 2.868, 4.734], [4.834, 6.931, 7.792], [3.251, 11.044, 1.642], [10.315, 3.317, 7.272], [4.113, 3.167, 5.374], [1.016, 0.479, 2.946], [7.034, 8.72, 2.329], [5.364, 6.338, 2.043], [3.346, 1.369, 3.732], [9.567, 4.494, 9.098], [7.497, 5.635, 3.346], [0.835, 4.342, 2.494], [8.766, 0.325, 0.588], [3.73, 7.761, 3.504], [8.514, 3.362, 11.231], [7.91, 2.456, 2.517], [1.826, 8.926, 1.052], [7.659, 1.735, 5.067]], "Si": [[3.199, 9.737, 0.689], [6.883, 9.655, 3.64], [9.814, 10.282, 0.718], [4.12, 7.322, 1.983], [8.102, 1.268, 3.588], [3.465, 7.49, 7.163], [8.991, 5.219, 3.97], [6.414, 7.045, 7.568], [1.595, 7.358, 0.7], [10.82, 11.131, 3.408], [2.586, 0.104, 3.074], [6.208, 5.091, 2.59], [3.913, 9.033, 4.477], [9.265, 4.67, 10.664], [7.385, 2.858, 1.032], [0.633, 4.105, 4.091], [2.872, 2.136, 5.072], [7.312, 8.911, 0.728], [11.004, 5.27, 1.65], [10.073, 6.988, 6.141]], "Zn": [[9.31, 2.718, 5.607], [0.254, 0.444, 9.772], [6.036, 2.147, 6.131], [6.198, 10.507, 7.796]]}}, "run_times": ["melt and quench on the learned potential PET-MAD-S 1.6 (with VASP's single points, to correct its pressure), 6 runs (98 to 103 atoms): 3,967 to 7,510 s each on 4 vCPUs (AMD EPYC, Intel Xeon).", "r²SCAN+rVV10 relaxation in VASP, 6 runs (98 to 103 atoms): 442 to 1,000 s each on 16 vCPUs (AMD EPYC, Intel Xeon).", "r²SCAN response to a field in VASP, 4 runs (98 to 101 atoms): 988 to 1,672 s each on 16 vCPUs (AMD EPYC).", "r²SCAN response to a field in VASP (again, by damped steps, as the Born charges had missed their sum rule), 2 runs (100 to 101 atoms): 1,908 to 4,777 s each on 16 vCPUs (AMD EPYC).", "r²SCAN+rVV10 force constants in VASP, 4 runs (98 to 101 atoms): 846 to 1,333 s each on 16 vCPUs (AMD EPYC, Intel Xeon).", "r²SCAN+rVV10 elastic constants in VASP, 6 runs (98 to 103 atoms): 1,621 to 2,292 s each on 16 vCPUs (AMD EPYC, Intel Xeon).", "HSE06 levels in VASP, 4 runs (98 to 101 atoms): 115 to 269 s each on 16 vCPUs (AMD EPYC, Intel Xeon).", "r²SCAN optical spectrum in VASP, 4 runs (98 to 101 atoms): 362 to 707 s each on 16 vCPUs (AMD EPYC, Intel Xeon)."]}